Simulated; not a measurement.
{"formula": "Rb4NaPu3O12", "space_group": "Im-3m", "property": "band gap", "method": {"name": "HSE06, without phonons or spin–orbit coupling", "program": "dft", "known_error": "We have no test on such magnets, and in our tests on four magnetic dioxides of actinides HSE06 missed the measured gap by 0.3 eV on average."}, "notes": ["The least direct gap is taken within one spin.", "HSE06's band edges were sought on its k-mesh, at points where the ground state's bands lie at or near their edges, and where its own levels pointed to a narrower gap. So a place that symmetry doesn't fix is usually taken from those bands, and is only rough.", "Spin–orbit coupling, which is left out, splits a partly filled f shell, and may change this gap markedly.", "Coordinates of k are in the reciprocal axes of the conventional cell.", "The remaining notes are on the crystal's structure and ground state.", "A partly filled 5f shell has several states in r²SCAN, and a calculation can end in one that is up to 0.1 eV per atom above the lowest, with another gap and another ranking of the magnetic orders.", "r²SCAN puts the filled 5f levels of plutonium too high and the empty ones too low, so the real gap may be much wider than r²SCAN's, as it was by 1.5 to 2 eV in our tests of three dioxides.", "r²SCAN can choose the wrong magnetic order, or give one to a crystal that really has none."], "caution": "The crystal's structure or ground state is in some doubt; see the notes after the results.", "values": {"band_gap_eV": 2.3, "gap_type": "indirect", "valence_top_at": "N", "conduction_bottom_at": "Γ", "least_direct_gap_eV": 2.49, "least_direct_gap_at": "near k = (0.33, 0.33, 0)", "band_gap_with_spin_orbit_eV": null}, "structure": {"cell": {"a": 8.635}, "sites": [["Rb", "8c", 0.25, 0.25, 0.25], ["Na", "2a", 0, 0, 0], ["Pu", "6b", 0, 0.5, 0.5], ["O", "12d", 0.25, 0, 0.5], ["O", "12e", 0.2854, 0, 0]], "relaxed_in": "r²SCAN", "starting_structure": "a calculated one from the Alexandria database"}, "ground_state": {"method": "r²SCAN", "program": "dft", "energy_above_hull_meV_per_atom": 0, "band_gap_eV": 0.53, "band_gap_with_spin_orbit_eV": 0.41, "magnetic_order": "ferrimagnetic"}, "notes_on_the_results": {"notes": ["Both edges belong to the majority spin.", "HSE06 with spin–orbit coupling isn't set up here for magnets. The change that the coupling makes in r²SCAN would leave a gap of 2.18 eV, but what it does to this partly filled shell there needn't hold in HSE06.", "The remaining notes are on the crystal's structure and ground state.", "The ground state's moments on plutonium are the spins alone, without the orbital moments that spin–orbit coupling brings. The real moments on plutonium, and their order, may be quite different, or they may vanish.", "A distortion to a lower symmetry strains the crystal by up to 0.2% and shifts atoms by up to 0.08 Å, which is averaged out in the structure that is given."]}, "run_times": {"this_property": ["HSE06 single point with band energies, 2 runs (20 atoms, 3×3×3 k-mesh, bands at 5 k-points, spin-polarised): 7.2 to 8.8 min each on 16 vCPUs.", "PBEsol+U single point, 2 runs (20 atoms, 8 k-points, spin-polarised): 23 to 25 s each on 4 vCPUs (Intel Xeon).", "PBEsol+U search for the lowest filling of the orbitals (20 atoms, 8 k-points, spin-polarised, light settings): 63 s on 4 vCPUs (Intel Xeon).", "Together these used 4.4 vCPU-hours."]}}